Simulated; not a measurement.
{"formula": "La6SnSb5", "space_group": "C2/m", "property": "Mössbauer parameters", "of": {"nucleus": "119Sn"}, "method": {"name": "r²SCAN+rVV10", "program": "dft", "known_error": "In our tests its isomer shifts missed 27 measured ones by 0.12 mm/s on average, and its splittings were typically a quarter off, and too large for tin(II)."}, "notes": ["The parameters are for atoms at rest. Velocities are for the γ ray of 23.87 keV. The splitting has the sign of eQVzz, for the excited level's tabulated quadrupole moment Q of −132 mb (Stone, IAEA, INDC(NDS)-0833, 2021).", "The isomer shift is against CaSnO₃ or SnO₂, from the density at the nucleus by a straight line that is fitted to the measured shifts of 27 sites. How well it ranks similar crystals hasn't been tested.", "Spin–orbit coupling is left out, which can move the gradients at and beside Sn and Sb. In our tests it moved some heavy elements' by next to nothing, and Bi's in Bi₂Se₃ by over half."], "caution": "Some of these results are doubtful; see the notes after them.", "structure": {"cell": {"a": 8.011, "b": 13.866, "c": 7.991, "beta": 109.6}, "sites": [["La", "4i", 0.2517, 0, 0.7491], ["La", "8j", 0.2491, 0.3323, 0.7501], ["Sn", "2a", 0, 0, 0], ["Sb", "2d", 0, 0.5, 0.5], ["Sb", "4g", 0, 0.3335, 0], ["Sb", "4h", 0, 0.1671, 0.5]], "relaxed_in": "r²SCAN+rVV10", "starting_structure": "a calculated one from the Alexandria database"}, "values": {"sites": {"Sn": {"isomer_shift_mm_per_s": 2.1, "quadrupole_splitting_mm_per_s": -0.17}}}, "ground_state": {"method": "r²SCAN+rVV10", "program": "dft", "energy_above_hull_meV_per_atom": 55, "magnetic_order": "none"}, "notes_on_the_results": {"notes": ["At Sn, a coarser mesh of k-points changes the quadrupole splitting by 0.05 mm/s.", "So its gradient, in 10²¹ V/m², isn't given as a value: Vzz = +2.06 at 51° to its shortest bond (to La) and η = 0.04.", "By Löwdin's projections, Sn's valence shell holds 1.46 s and 3.12 p electrons, of which the p orbital along the axis of Vzz holds 1.03 electrons, and the two across it 1.05 each on average. These counts move charge from anions to cations, so they compare only between sites with like neighbours, and to about 0.03 electron. In our tests an imbalance of under 0.2 electron followed the gradient poorly. In a few test crystals an s electron was worth about +3.6 mm/s of shift, and a p electron −0.4."]}, "run_times": {"this_property": ["r²SCAN+rVV10 single point with electric field gradients, 2 runs (12 atoms): 28 s (252 k-points) and 39 s (8×8×8 k-mesh) on 16 vCPUs (AMD EPYC).", "r²SCAN+rVV10 single point (12 atoms, 252 k-points): 20 s on 16 vCPUs (AMD EPYC).", "Together these used 23 vCPU-minutes."]}}